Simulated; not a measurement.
{"material": "amorphous SiO₂/largely crystalline HfO₂ with an oxide layer of 75% Sc and 25% La", "family": "dipole layers between amorphous silica and largely crystalline hafnia", "design": {"dopant": "La", "codopant": "Sc", "share": 75}, "added_cations_1e14_per_cm2": {"La": 1.81, "Sc": 5.44}, "method": "Learned potentials made this structure. NEP89 quenched the two films, and PET-MAD relaxed them, and then, with every mass set to 25 u, melted the middle of the stack at 5000 K, held it at 3200 K for 4.5 ps, cooled it to 1400 K in 9 ps and then to 100 K, and relaxed it. r²SCAN at 500 eV (PAW, Γ point, dipole correction) then relaxed it for up to 12 steps, towards 0.12 eV/Å. Atoms tagged 0 stayed where the potentials put them, and those tagged 2 moved as one body. The undoped stacks' and crystalline oxides' values were calculated beforehand in the DFT code, with the same PAW files. A threshold shift is the vacuum step of a blank, which is the same stack with a layer of HfO₂, less this stack's.", "check_against_measurements": "This method missed its check: for six elements, differences between mean shifts were 0.32 V off, where 0.25 was allowed and predicting no change gives 0.44. That supports a large change's direction, and not its size. The other quantities are unchecked. Measured with Sc alone, in other stacks: −0.05 V for a whole film of its oxide, with fixed charge taken out (Adachi et al., ECS Transactions 11(4), 157, 2007).", "limits": "There is no silicon channel, gate metal or fixed charge, and the layer was put at the interface by hand. The potentials have no explicit long-range electrostatics. PET-MAD's energies favour large dipoles more than r²SCAN's do, so it probably exaggerates differences between layers. The slab's free faces can set its gap. The melt's height is fixed by an assumed volume for each oxide, which the added thickness mostly repeats.", "note": "This is one small glass. Its step scatters from glass to glass by 0.6 to 1.2 V, depending on the layer, so only the mean of many is a prediction. A state's shares are as the DFT code divides it among the atoms, and another division would give other shares.", "zero_of_the_shifts": "The blank only adds HfO₂ to HfO₂, which should shift nothing, yet its vacuum step lies 0.26 ± 0.05 V from that of the stack with no layer, for an unknown cause. So the zero of these shifts is unsure by about that much, and those from the blank were mostly more negative than the measured ones.", "threshold_shift_of_all_cells_V": {"mean": -0.344, "standard_error": 0.061, "cells": 128, "mean_from_the_stack_with_no_layer": -0.079}, "r2SCAN": {"vacuum_step_hafnia_less_silica_eV": -0.35, "slab_gap_eV": 3.983, "highest_filled_state_shares": {"O": 0.95, "Si": 0.0, "Hf": 0.05, "Sc": 0.0, "La": 0.0}, "lowest_empty_state_shares": {"O": 0.33, "Si": 0.02, "Hf": 0.35, "Sc": 0.19, "La": 0.11}, "threshold_shift_V": -1.555, "largest_force_left_eV_per_angstrom": 0.675, "dopants": {"La": {"effective_coordination_number": 4.84, "oxygen_bond_angstrom": 2.384, "share_of_its_oxygens_on_Si": 0.17, "share_of_its_oxygens_on_Hf": 0.92}, "Sc": {"effective_coordination_number": 5.49, "oxygen_bond_angstrom": 2.107, "share_of_its_oxygens_on_Si": 0.5, "share_of_its_oxygens_on_Hf": 0.54}}, "Si_O_Si_bridges": 39, "oxygens_on_one_Si": 17, "O_O_bonds": 0}, "structure_from_the_learned_potentials": {"cell_angstrom": [10.5, 10.5, 29.0], "elements": "O O O O O Si O Si O O O O Si O Si O Si O Si O O O O Si O Si Si Si O Si O O O Si O Si Si O Si Si O O Si O O Si O Si O O O O O O O Si Si O O O O Si O O O O O O Si O O Si O Hf O O O O Hf Hf O O Hf O O Hf O O Hf O Hf O O O O O Hf O Hf O O O O O O O Hf O O O Hf Hf Hf O O Hf O Hf Hf O O O Hf Hf Hf O O O O O O Hf Hf Hf O O Hf O O O O O O Hf Sc La O O O O Sc La O O O O Sc Sc Sc O Sc O O O", "tags": "00010111010101100110000000010110111000000010110111001100010111111011110112222121121122112121222212112222122121122112121222111122211211121111121211111111111111111111", "positions_angstrom": [[1.98, 3.914, 8.065], [7.871, 2.614, 8.183], [5.545, 5.747, 6.687], [5.014, 7.991, 10.412], [4.013, 0.08, 6.107], [3.616, 2.712, 13.442], [2.783, 7.444, 11.747], [1.658, 0.688, 18.952], [9.98, 6.447, 5.305], [5.818, 1.443, 16.795], [4.756, 4.007, 8.455], [9.882, 2.201, 12.901], [0.583, 4.335, 8.795], [7.096, 9.584, 10.106], [4.505, 10.155, 13.98], [0.914, 9.46, 9.044], [7.845, 2.907, 6.568], [2.325, 3.235, 12.601], [2.021, 0.034, 9.66], [8.814, 4.104, 6.047], [8.344, 1.584, 5.732], [6.611, 7.559, 8.364], [1.002, 4.284, 5.651], [5.262, 9.753, 6.723], [1.362, 9.98, 6.531], [8.335, 0.04, 6.255], [10.143, 5.045, 6.146], [9.337, 7.331, 11.916], [5.351, 8.254, 6.1], [7.703, 4.978, 11.036], [6.025, 10.23, 14.608], [2.798, 0.661, 8.358], [3.673, 5.063, 10.737], [8.428, 10.063, 10.934], [8.438, 1.423, 14.93], [9.176, 7.733, 5.944], [5.084, 4.227, 6.885], [10.095, 8.07, 7.24], [2.203, 3.553, 6.477], [0.196, 9.522, 7.596], [6.27, 3.27, 6.317], [4.989, 9.603, 8.31], [8.48, 1.493, 13.251], [9.394, 0.018, 7.51], [8.883, 0.968, 10.144], [4.868, 4.781, 9.84], [2.123, 1.965, 6.172], [6.415, 3.712, 13.368], [8.374, 7.612, 13.152], [8.37, 3.559, 10.591], [6.756, 10.362, 6.594], [8.835, 9.25, 5.326], [1.362, 1.174, 10.565], [0.156, 6.563, 12.563], [10.26, 2.956, 8.967], [2.582, 0.539, 6.759], [6.294, 7.138, 6.817], [3.101, 9.758, 10.544], [7.734, 7.048, 6.136], [7.15, 4.928, 12.554], [8.232, 0.082, 12.469], [3.814, 8.583, 11.372], [0.19, 0.236, 18.379], [4.872, 7.2, 14.565], [3.912, 1.106, 13.503], [10.331, 5.324, 7.748], [6.381, 5.143, 10.08], [0.891, 4.653, 10.382], [8.806, 2.444, 9.474], [7.173, 2.367, 12.912], [3.7, 4.014, 6.069], [5.954, 8.723, 9.325], [7.805, 10.489, 18.22], [1.694, 7.385, 22.167], [5.191, 0.702, 23.695], [10.443, 1.015, 21.868], [5.19, 3.509, 23.633], [1.598, 7.601, 19.982], [8.694, 2.135, 22.162], [3.562, 8.949, 19.548], [8.89, 5.979, 15.77], [1.691, 0.702, 23.69], [3.428, 3.521, 19.547], [5.148, 10.064, 19.089], [5.195, 8.762, 23.641], [5.194, 7.386, 22.171], [7.055, 6.872, 18.019], [4.086, 5.527, 16.52], [3.444, 10.05, 23.266], [8.817, 3.198, 17.387], [10.445, 10.052, 23.264], [6.177, 9.019, 16.928], [3.443, 1.016, 21.875], [8.694, 5.949, 23.692], [5.189, 5.948, 23.694], [6.947, 8.794, 21.69], [0.176, 9.44, 16.268], [10.443, 6.268, 21.873], [7.336, 0.087, 16.156], [4.321, 5.222, 19.556], [1.692, 5.948, 23.688], [3.443, 6.269, 21.872], [1.69, 3.509, 23.627], [6.943, 6.27, 21.879], [2.831, 0.186, 17.981], [3.437, 3.538, 21.677], [10.441, 4.798, 23.257], [3.611, 7.88, 17.753], [10.443, 8.789, 21.686], [3.56, 3.172, 17.614], [10.397, 3.352, 19.169], [3.439, 4.799, 23.259], [5.192, 2.134, 22.166], [0.12, 8.114, 17.915], [1.5, 5.96, 16.718], [6.945, 10.052, 23.271], [4.943, 2.296, 20.064], [1.692, 2.134, 22.159], [8.18, 5.197, 17.392], [1.696, 8.76, 23.636], [8.692, 3.51, 23.631], [10.438, 3.54, 21.674], [3.195, 7.192, 15.464], [5.06, 6.249, 18.158], [10.445, 9.086, 19.653], [8.664, 8.229, 19.908], [6.941, 3.543, 21.68], [6.943, 1.02, 21.881], [8.695, 8.761, 23.644], [2.288, 5.897, 14.16], [0.546, 0.769, 15.651], [6.941, 4.799, 23.264], [6.882, 8.788, 18.977], [0.959, 6.298, 18.554], [0.484, 4.044, 15.032], [8.698, 0.703, 23.692], [10.11, 2.492, 15.825], [1.655, 2.102, 19.799], [6.317, 4.398, 17.762], [8.943, 2.281, 20.019], [1.818, 10.078, 20.139], [3.452, 8.792, 21.685], [0.842, 2.925, 17.412], [8.694, 7.388, 22.172], [2.252, 4.107, 16.256], [6.898, 2.08, 19.013], [3.542, 3.157, 15.002], [5.21, 7.662, 19.879], [1.118, 8.078, 15.224], [4.538, 9.238, 12.663], [0.315, 6.176, 14.706], [7.035, 7.454, 14.842], [6.467, 4.06, 14.928], [9.426, 8.762, 11.051], [8.662, 6.243, 10.856], [8.8, 9.231, 15.781], [0.765, 2.707, 11.51], [5.148, 3.451, 16.327], [2.088, 5.707, 12.022], [9.68, 5.305, 18.778], [4.518, 10.262, 16.965], [4.905, 3.499, 12.803], [1.581, 4.632, 19.469], [3.619, 9.539, 15.243]]}, "structure_after_r2SCAN": {"cell_angstrom": [10.5, 10.5, 29.0], "elements": "O O O O O Si O Si O O O O Si O Si O Si O Si O O O O Si O Si Si Si O Si O O O Si O Si Si O Si Si O O Si O O Si O Si O O O O O O O Si Si O O O O Si O O O O O O Si O O Si O Hf O O O O Hf Hf O O Hf O O Hf O O Hf O Hf O O O O O Hf O Hf O O O O O O O Hf O O O Hf Hf Hf O O Hf O Hf Hf O O O Hf Hf Hf O O O O O O Hf Hf Hf O O Hf O O O O O O Hf Sc La O O O O Sc La O O O O Sc Sc Sc O Sc O O O", "tags": "00010111010101100110000000010110111000000010110111001100010111111011110112222121121122112121222212112222122121122112121222111122211211121111121211111111111111111111", "positions_angstrom": [[1.98, 3.914, 8.065], [7.871, 2.614, 8.183], [5.545, 5.747, 6.687], [5.02, 8.003, 10.398], [4.013, 0.08, 6.107], [3.609, 2.96, 13.092], [2.975, 7.553, 12.053], [1.155, 0.856, 18.404], [9.98, 6.447, 5.305], [5.525, 1.652, 16.514], [4.756, 4.007, 8.455], [9.668, 2.315, 12.729], [0.583, 4.335, 8.795], [7.059, 9.659, 10.005], [4.584, 10.493, 13.684], [0.914, 9.46, 9.044], [7.845, 2.907, 6.568], [2.347, 3.429, 12.205], [2.007, 0.042, 9.663], [8.814, 4.104, 6.047], [8.344, 1.584, 5.732], [6.611, 7.559, 8.364], [1.002, 4.284, 5.651], [5.262, 9.753, 6.723], [1.362, 9.98, 6.531], [8.335, 0.04, 6.255], [10.143, 5.045, 6.146], [9.413, 7.49, 11.681], [5.351, 8.254, 6.1], [7.696, 5.15, 10.943], [6.061, 10.537, 14.375], [2.798, 0.661, 8.358], [3.541, 5.407, 10.428], [8.342, 10.184, 10.843], [8.175, 1.655, 14.685], [9.176, 7.733, 5.944], [5.084, 4.227, 6.885], [10.095, 8.07, 7.24], [2.203, 3.553, 6.477], [0.196, 9.522, 7.596], [6.27, 3.27, 6.317], [4.989, 9.603, 8.31], [8.236, 1.634, 13.042], [9.394, 0.018, 7.51], [8.828, 1.088, 10.13], [4.811, 4.908, 9.76], [2.123, 1.965, 6.172], [6.372, 3.963, 13.242], [8.755, 7.591, 13.135], [8.383, 3.742, 10.502], [6.756, 10.362, 6.594], [8.835, 9.25, 5.326], [1.331, 1.188, 10.541], [0.306, 6.797, 12.083], [10.26, 2.956, 8.967], [2.582, 0.539, 6.759], [6.294, 7.138, 6.817], [3.035, 9.698, 10.542], [7.734, 7.048, 6.136], [7.225, 5.13, 12.49], [8.024, 0.175, 12.354], [3.88, 8.639, 11.398], [-0.302, 0.707, 17.682], [4.829, 7.4, 14.522], [4.113, 1.422, 13.014], [10.331, 5.324, 7.748], [6.313, 5.224, 10.073], [0.822, 4.688, 10.349], [8.783, 2.552, 9.471], [6.969, 2.565, 12.668], [3.7, 4.014, 6.069], [5.942, 8.724, 9.304], [7.677, 10.475, 18.229], [1.14, 7.554, 21.6], [4.638, 0.871, 23.128], [9.89, 1.185, 21.301], [4.637, 3.678, 23.065], [1.378, 7.612, 19.431], [8.141, 2.304, 21.595], [2.912, 9.025, 19.015], [8.565, 6.345, 15.457], [1.138, 0.872, 23.123], [2.82, 3.756, 19.025], [4.641, 10.167, 18.692], [4.641, 8.931, 23.074], [4.641, 7.555, 21.604], [6.562, 7.018, 17.465], [3.641, 5.656, 16.09], [2.891, 10.22, 22.699], [8.437, 3.29, 16.846], [9.892, 10.222, 22.697], [6.001, 9.387, 16.638], [2.889, 1.186, 21.307], [8.14, 6.119, 23.125], [4.635, 6.118, 23.127], [6.394, 8.963, 21.122], [0.081, 9.796, 15.849], [9.89, 6.438, 21.305], [7.197, 0.427, 16.055], [3.822, 5.375, 19.084], [1.138, 6.118, 23.121], [2.889, 6.438, 21.305], [1.136, 3.678, 23.06], [6.389, 6.439, 21.312], [2.316, 0.241, 17.464], [2.883, 3.708, 21.11], [9.887, 4.967, 22.69], [3.32, 8.102, 17.122], [9.889, 8.958, 21.119], [3.114, 3.315, 17.134], [9.887, 3.519, 18.556], [2.886, 4.968, 22.691], [4.638, 2.304, 21.598], [-0.287, 8.555, 17.567], [0.969, 6.236, 16.368], [6.391, 10.221, 22.703], [4.337, 2.462, 19.533], [1.138, 2.303, 21.592], [7.655, 5.23, 16.767], [1.143, 8.929, 23.069], [8.138, 3.68, 23.064], [9.885, 3.709, 21.107], [2.971, 7.454, 15.05], [4.608, 6.387, 17.705], [9.496, 9.614, 19.095], [8.158, 8.12, 19.45], [6.388, 3.712, 21.112], [6.39, 1.189, 21.314], [8.141, 8.93, 23.077], [2.051, 5.96, 13.971], [0.405, 1.043, 15.025], [6.388, 4.969, 22.696], [6.366, 8.829, 18.653], [0.259, 6.566, 18.139], [0.093, 4.372, 14.458], [8.145, 0.872, 23.124], [9.906, 2.726, 15.259], [1.16, 2.254, 19.263], [5.832, 4.53, 17.453], [8.458, 2.444, 19.497], [1.092, 10.18, 19.516], [2.898, 8.962, 21.118], [0.498, 3.258, 16.834], [8.141, 7.558, 21.605], [1.883, 4.477, 15.722], [6.356, 2.4, 18.712], [3.259, 3.278, 14.616], [4.666, 7.771, 19.378], [0.946, 8.362, 14.82], [4.759, 9.46, 12.459], [-0.092, 6.494, 14.341], [6.947, 7.966, 14.565], [6.412, 4.236, 14.824], [9.396, 8.955, 10.938], [8.579, 6.457, 10.692], [8.651, 9.63, 15.5], [0.67, 2.771, 11.394], [4.726, 3.585, 16.007], [2.088, 5.818, 11.914], [9.04, 5.408, 18.252], [4.217, 10.485, 16.679], [4.848, 3.952, 12.642], [0.989, 4.836, 18.921], [3.539, 9.944, 14.81]]}, "run_times": ["melt and quench of 2 cells with the learned potential PET-MAD, 64 runs (164 atoms): 1,986 to 5,424 s each on 4 vCPUs (AMD EPYC, Intel Xeon).", "r²SCAN relaxation, 128 runs (164 atoms): 110 to 802 s each on 16 vCPUs (AMD EPYC, Intel Xeon).", "HSE06 single point, 4 runs (164 atoms): 373 to 626 s each on 16 vCPUs (AMD EPYC, Intel Xeon)."]}